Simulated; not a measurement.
{"formula": "LuMn2Ge2", "space_group": "I4/mmm", "property": "relaxed structure and formation energy", "method": {"name": "r²SCAN", "program": "dft", "known_error": "On magnetic metals in our tests, it missed measured formation enthalpies by 0.08 eV per atom and volumes by 2% on average. Its competing phases and elements may have used one too. Put on one zero, their energies agreed within 0.13 meV per atom in nine of ten, but about one magnetic run in fifty ended in another state."}, "notes": ["A learned potential took the relaxation's first steps, and DFT finished it. No distortion of lower symmetry was looked for, except any that an order of spins or orbitals brings, so the crystal may be unstable against one.", "The hull is built from a list of measured and predicted phases of these elements, in the same method. Most of those were relaxed by a learned potential and then loosely by DFT, which in a few left the potential's cell as it was.", "In our tests the cohesive energies of 22 transition metals missed by 0.4 eV per atom on average, and a compound carries its elements' errors in proportion.", "The states at the Fermi level are averaged over about 0.1 eV.", "Our list of phases has no other structure of this formula, so none was compared.", "r²SCAN can give a metal moments that are too large, or that the real one lacks, and can choose the wrong order.", "r²SCAN's large moments on Mn made several metals' volumes over 5% too large in our tests."], "caution": "Some of these results are doubtful; see the notes after them.", "structure": {"cell": {"a": 3.974, "c": 10.921}, "sites": [["Lu", "2a", 0, 0, 0], ["Mn", "4d", 0, 0.5, 0.25], ["Ge", "4e", 0, 0, 0.3875]], "relaxed_in": "r²SCAN", "before_relaxation": {"source": "a calculated one from the Materials Project", "space_group": "I4/mmm", "cell": {"a": 4.016, "c": 10.851}, "sites": [["Lu", "2a", 0, 0, 0], ["Mn", "4d", 0, 0.5, 0.25], ["Ge", "4e", 0, 0, 0.3876]]}}, "values": {"formation_energy_eV_per_atom": -0.499, "energy_above_hull_meV_per_atom": 0, "cohesive_energy_eV_per_atom": 4.21, "band_gap_eV": 0.0, "states_at_fermi_level_per_eV_per_atom": 0.62, "unenhanced_sommerfeld_coefficient_mJ_per_K2_per_mol_of_atoms": 1.47, "density_g_per_cm3": 8.28, "volume_Å3_per_atom": 17.25, "magnetic_order": "antiferromagnetic", "kind_of_order_is_decided_in_this_method": true, "net_moment_μB_per_formula_unit": 0.0, "dimensions_of_bonding": 3, "is_polar": false, "nearest_neighbours_Å": {"Ge–Ge": 2.46, "Mn–Ge": 2.49, "Lu–Ge": 3.07}, "neighbours": {"Lu": "8 Ge at 3.07 Å and 8 Mn at 3.38 Å", "Mn": "4 Ge at 2.49 Å, 4 Mn at 2.81 Å and 4 Lu at 3.38 Å", "Ge": "1 Ge at 2.46 Å, 4 Mn at 2.49 Å and 4 Lu at 3.07 Å"}, "shortest_distances_of_other_pairs_Å": {"Lu–Lu": 3.97}, "lowest_mixture_of_other_formulas": [{"formula": "LuMnGe", "space_group": "Pnma", "share_of_atoms": 0.36, "formation_energy_eV_per_atom": -0.673, "structure_is_by_analogy": true}, {"formula": "Mn5Ge3", "space_group": "P6_3/mcm", "share_of_atoms": 0.32, "formation_energy_eV_per_atom": -0.193, "structure_is_from": "the Materials Project"}, {"formula": "LuMnGe2", "space_group": "Cmmm", "share_of_atoms": 0.32, "formation_energy_eV_per_atom": -0.549, "structure_is_from": "the Materials Project"}], "energy_above_that_mixture_meV_per_atom": -19}, "measured": ["The measured Néel temperature is 508 K (quoted by Nomoto et al., arXiv:2404.02437, 2024).", "Another published value of the Néel temperature is 453 K (quoted by Malaman et al., Journal of Magnetism and Magnetic Materials, 1990)."], "notes_on_the_results": {"notes": ["The formation energy is relative to hcp Lu (ferromagnetic in r²SCAN, unlike the real metal; the moments lower it by about 25 meV per atom), antiferromagnetic δ-Mn (lower in r²SCAN than its usual form) and diamond Ge.", "The relaxed crystal is itself among the listed phases, one from the Materials Project, and the Materials Project or the COD lists a sample in its space group.", "In its magnetic order, a distortion strains the crystal by up to 0.9% and shifts atoms by up to 0.02 Å, which is averaged out in the structure that is given."]}, "run_times": {"relaxation_and_ground_state": ["r²SCAN single point, 23 runs: from 8 s (5 atoms, 576 k-points, spin-polarised, light settings) to 23 s (5 atoms, 1,176 k-points, spin-polarised) on 4 vCPUs (AMD EPYC), summing to 5.3 min.", "r²SCAN single point, 7 runs (spin-polarised): from 8 s (10 atoms, 288 k-points, light settings) to 20 s (10 atoms, 588 k-points) on 16 vCPUs, summing to 87 s.", "r²SCAN relaxation, 2 runs (5 atoms, 512 k-points, spin-polarised, 6 steps): 22 to 25 s each on 4 vCPUs (AMD EPYC).", "r²SCAN relaxation, 3 runs (spin-polarised): from 10 s (5 atoms, 1,125 k-points, 4 steps) to 22 s (10 atoms, 240 k-points, 7 steps) on 16 vCPUs (AMD EPYC), summing to 43 s.", "r²SCAN single point with band energies (10 atoms, 588 k-points, bands at 314 k-points, spin-polarised): 43 s on 16 vCPUs (AMD EPYC).", "Together these used 71 vCPU-minutes."]}}